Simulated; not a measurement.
{"material": "amorphous B₆₂Ca₂₁Si₁₇ oxynitride with 32% N", "nominal_atomic_percent": {"B": 27.24, "Ca": 9.23, "N": 17.94, "O": 38.12, "Si": 7.47}, "how_its_cells_were_made": "The learned potential PET-MAD-S 1.6 cooled 6 melts of about 99 atoms (starting temperature 2900 to 3600 K) at 79 to 100 K/ps, with its pressure corrected to DFT's, to 45% of their starting temperature, and then to 300 K in a few ps. VASP, in r²SCAN+rVV10 without spin, then relaxed each glass's atoms and volume at 0 K. Springs kept the hot anions from pairing. So fast a quench leaves more disorder than a real glass has, and the composition may really crystallise or unmix.", "caution": "Some of these results are doubtful; see the notes after them.", "cell": "Number 5 of 6. One cell's values scatter about the glass's.", "atoms_in_the_cell": {"B": 28, "Ca": 10, "N": 18, "O": 39, "Si": 7}, "structure": {"method": "A learned potential's quench, last relaxed in r²SCAN+rVV10 by our DFT code.", "cubic_cell_side_angstrom": 10.557, "positions_angstrom": {"B": [[0.19, 1.67, 8.06], [2.14, 0.03, 1.23], [5.92, 2.76, 2.5], [4.21, 2.69, 7.74], [8.98, 4.95, 10.48], [3.43, 5.65, 4.63], [7.74, 2.76, 0.72], [0.09, 1.54, 3.85], [8.39, 8.85, 9.14], [9.94, 5.71, 2.16], [9.78, 0.43, 1.97], [0.27, 9.66, 3.69], [6.7, 1.63, 9.21], [5.4, 6.82, 5.7], [6.63, 5.82, 9.74], [6.72, 8.41, 2.51], [1.05, 8.25, 7.39], [3.12, 4.84, 8.66], [1.6, 4.86, 2.91], [7.7, 6.37, 3.47], [6.56, 5.24, 7.33], [3.46, 1.23, 6.01], [2.98, 8.22, 1.63], [7.55, 7.57, 7.03], [8.14, 0.42, 10.49], [7.83, 6.76, 1.19], [9.7, 3.9, 8.31], [5.27, 0.55, 7.72]], "Ca": [[6.67, 9.63, 5.12], [10.02, 7.0, 4.93], [3.3, 2.55, 3.04], [4.97, 8.03, 8.16], [8.78, 3.4, 3.71], [0.62, 6.57, 9.62], [3.14, 8.68, 4.23], [5.15, 10.55, 0.85], [0.58, 2.92, 0.68], [3.71, 5.65, 0.81]], "N": [[2.92, 10.54, 5.74], [7.56, 5.27, 4.3], [9.94, 1.67, 2.63], [5.56, 3.26, 3.76], [7.29, 1.56, 10.55], [4.82, 5.67, 5.0], [3.9, 3.69, 8.45], [0.63, 6.93, 7.08], [1.47, 10.12, 10.49], [2.99, 9.63, 1.9], [0.41, 0.31, 4.48], [0.89, 1.62, 6.84], [7.79, 5.88, 0.07], [8.67, 6.43, 2.36], [9.41, 0.33, 0.55], [4.47, 1.54, 7.01], [0.31, 5.42, 3.19], [6.44, 6.56, 6.77]], "O": [[8.73, 3.51, 0.19], [7.91, 2.05, 5.44], [6.84, 4.97, 8.61], [4.96, 8.07, 5.6], [9.75, 8.72, 9.45], [2.77, 4.77, 3.82], [2.91, 2.45, 5.43], [9.56, 5.01, 9.09], [1.94, 8.38, 8.48], [2.29, 5.04, 9.69], [10.09, 9.75, 2.51], [9.05, 3.78, 7.11], [7.02, 7.88, 1.26], [0.82, 8.51, 4.07], [2.45, 7.7, 0.35], [5.81, 10.03, 7.2], [2.03, 1.33, 1.54], [7.21, 3.11, 1.93], [10.27, 0.54, 8.63], [6.51, 4.1, 6.44], [5.53, 0.97, 9.06], [10.13, 5.34, 0.79], [7.69, 7.93, 8.39], [10.54, 2.88, 8.74], [8.21, 8.16, 6.05], [2.57, 6.55, 5.27], [5.06, 2.04, 1.74], [7.33, 2.18, 8.14], [2.02, 4.21, 1.79], [6.92, 7.55, 3.59], [7.71, 9.94, 9.62], [0.63, 9.38, 6.75], [3.51, 7.27, 2.41], [6.25, 9.64, 2.73], [0.48, 2.78, 4.48], [1.34, 4.41, 6.4], [5.42, 6.36, 9.92], [3.19, 5.87, 7.66], [4.07, 9.39, 9.66]], "Si": [[7.72, 2.89, 6.74], [1.9, 5.95, 6.65], [1.39, 2.91, 5.84], [1.26, 0.1, 5.97], [10.45, 10.18, 9.97], [6.08, 4.54, 4.66], [2.56, 9.0, 9.85]]}}, "density": {"method": "The volume that VASP's r²SCAN+rVV10 gave after the learned potential's quench.", "known_error": "It was 4% from the measured density (root mean square) in 45 oxide glasses and dense films.", "g_per_cm3": 2.51}, "thermal_conductivity": {"method": "Calculated by the harmonic theory of Allen and Feldman, in r²SCAN+rVV10 without spin, by our plane-wave PAW DFT code. That relaxed the cell's atoms again at its volume, to 0.003 eV/Å, and found its force constants by perturbation theory, at 500 eV and Γ. They were interpolated to 4×4×4 wavevectors, with the long-ranged forces of the Born charges. A mode's diffusivity sums its couplings to the others by the heat flux, and we gave that sum's delta function a Gaussian's standard deviation of 1.8 meV, which is four spacings of the lower half of the modes. The modes have Bose–Einstein statistics, and the structure is frozen at every temperature. Anharmonicity, the long free paths of sound waves, any electrons' heat and a film's interfaces are left out.", "known_error": "It usually reads low, and it failed its check on films. For about 55 bulk oxide glasses at room temperature, it gave a median 0.8 of the measured value, and 0.65 to 1.1 for eight in ten. About a quarter of those were measured as diffusivities, which we multiplied by our own heat capacities. For 19 oxide and nitride films the median was 0.8 too, but that range was 0.5 to 1.6, and it predicted the changes between one laboratory's films no better than assuming none. In–Zn and In–Ga–Zn oxides read 0.45 to 0.75, and no oxide of Hf or Zr could be checked. Other temperatures are nearly unchecked, and the cold values can be much lower still, as Si₃N₄'s was at 100 K.", "at_300_k_w_per_m_k": 0.775, "along_x_y_and_z_at_300_k_w_per_m_k": [0.693, 0.716, 0.917], "by_temperature_w_per_m_k": {"100 K": 0.389, "150 K": 0.531, "200 K": 0.633, "250 K": 0.712, "300 K": 0.775, "400 K": 0.871, "500 K": 0.938, "600 K": 0.986}}, "dielectric_response": {"method": "Perturbation theory in r²SCAN+rVV10 by our DFT code, on a shifted 2×2×2 mesh, with the ions' part from the harmonic modes at Γ. One soft mode can dominate that part in a cell.", "known_error": "These weren't themselves checked against measurements. In 356 oxide cells both constants were a median 2% above those of a method in VASP, whose static constant erred by about 25% against measured oxides. That one was 1.6 to 1.8 times too high for five of nine films with much La or Zr, and only 0.4 to 0.6 of the four highest measured constants, those of Nb₂O₅, SrTa₂O₆, LaLuO₃ and a bismuth borate.", "electronic_dielectric_constant": 2.94, "static_dielectric_constant": 7.31, "mean_born_charges_e": {"B": 2.12, "Ca": 2.42, "N": -2.03, "O": -1.78, "Si": 3.21}}, "notes_on_the_results": {"caution": ["In this cell, as last relaxed in r²SCAN+rVV10 by our DFT code, boron has only two neighbours within 2 Å at 1 of 28 sites. The learned potential's fast quench often leaves such atoms, which a real glass needn't have. In r²SCAN+rVV10, cells with them typically have a harmonic mode at 1,800 to 2,100 cm⁻¹, which cells without them lack."]}, "run_times": ["r²SCAN+rVV10 relaxation, perturbation theory with a field and Allen–Feldman sums in our DFT code (102 atoms): 362 s on 16 vCPUs (AMD EPYC)."]}